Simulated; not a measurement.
{"material": "amorphous SiO₂/largely crystalline HfO₂ with an oxide layer of 75% Nd and 25% Dy", "family": "dipole layers between amorphous silica and largely crystalline hafnia", "design": {"dopant": "Dy", "codopant": "Nd", "share": 75}, "added_cations_1e14_per_cm2": {"Dy": 1.81, "Nd": 5.44}, "method": "Learned potentials made this structure. NEP89 quenched the two films, and PET-MAD relaxed them, and then, with every mass set to 25 u, melted the middle of the stack at 5000 K, held it at 3200 K for 4.5 ps, cooled it to 1400 K in 9 ps and then to 100 K, and relaxed it. r²SCAN in our DFT code at 500 eV (PAW, Γ point, dipole correction) then relaxed it for up to 12 steps, towards 0.12 eV/Å. Atoms tagged 0 stayed where the potentials put them, and those tagged 2 moved as one body. The undoped stacks' and crystalline oxides' values were calculated beforehand in our DFT code, with the same PAW files. A threshold shift is the vacuum step of a blank, which is the same stack with a layer of HfO₂, less this stack's. The learned potential is poor for open 4f shells, so it melted Y in place of Dy, and only the DFT relaxation tells the two apart. There Dy is trivalent, with its 4f electrons held in the core, so their levels are left out of the gap. The learned potential is poor for open 4f shells, so it melted La in place of Nd, and only the DFT relaxation tells the two apart. There Nd is trivalent, with its 4f electrons held in the core, so their levels are left out of the gap.", "check_against_measurements": "This method missed its check: for six elements, differences between mean shifts were 0.32 V off, where 0.25 was allowed and predicting no change gives 0.44. That supports a large change's direction, and not its size. The other quantities are unchecked. Measured with Dy alone, in other stacks: about −0.25 V from a 1 nm cap, of which an unknown share reached the interface (Van Elshocht et al., Journal of Vacuum Science and Technology B 27, 209, 2009). No measured shift was compared for Nd.", "limits": "There is no silicon channel, gate metal or fixed charge, and the layer was put at the interface by hand. The potentials have no explicit long-range electrostatics. PET-MAD's energies favour large dipoles more than r²SCAN's do, so it probably exaggerates differences between layers. The slab's free faces can set its gap. The melt's height is fixed by an assumed volume for each oxide, which the added thickness mostly repeats.", "note": "This is one small glass. Its step scatters from glass to glass by 0.6 to 1.2 V, depending on the layer, so only the mean of many is a prediction. A state's shares are as our DFT code divides it among the atoms, and another division would give other shares.", "caution": "Some of these results are doubtful; see the notes after them.", "zero_of_the_shifts": "The blank only adds HfO₂ to HfO₂, which should shift nothing, yet its vacuum step lies 0.26 ± 0.05 V from that of the stack with no layer, for an unknown cause. So the zero of these shifts is unsure by about that much, and those from the blank were mostly more negative than the measured ones.", "threshold_shift_of_all_cells_V": {"mean": -0.584, "standard_error": 0.072, "cells": 128, "mean_from_the_stack_with_no_layer": -0.319}, "r2SCAN": {"vacuum_step_hafnia_less_silica_eV": -1.647, "slab_gap_eV": 4.105, "highest_filled_state_shares": {"Si": 0.02, "O": 0.96, "Hf": 0.01, "Nd": 0.01, "Dy": 0.0}, "lowest_empty_state_shares": {"Si": 0.0, "O": 0.4, "Hf": 0.6, "Nd": 0.0, "Dy": 0.0}, "threshold_shift_V": -0.658, "largest_force_left_eV_per_angstrom": 0.273, "dopants": {"Dy": {"effective_coordination_number": 4.98, "oxygen_bond_angstrom": 2.234, "share_of_its_oxygens_on_Si": 0.55, "share_of_its_oxygens_on_Hf": 0.45}, "Nd": {"effective_coordination_number": 5.88, "oxygen_bond_angstrom": 2.398, "share_of_its_oxygens_on_Si": 0.61, "share_of_its_oxygens_on_Hf": 0.39}}, "Si_O_Si_bridges": 41, "oxygens_on_one_Si": 14, "O_O_bonds": 0}, "structure_from_the_learned_potentials": {"cell_angstrom": [10.5, 10.5, 29.0], "elements": "Si O Si Si Si O O Si O O Si O O O O O Si O Si O O O O Si O Si Si O O O O Si O O O Si Si Si O O O Si Si Si Si O Si O O O O O O Si O O Si O O O O O O O O O Si O O Si O O Hf Hf O O O O Hf O Hf O O O O O O O Hf O O O O Hf Hf O O O Hf Hf O O Hf Hf O O O Hf O O O O O O O Hf Hf O Hf O O O O O O O O Hf O Hf O Hf Hf O O Hf O Hf O Hf O Hf Hf O Nd O O Nd O O Nd O O O Nd Dy Nd O Dy O O Nd O O", "tags": "00010100000110000111010101100011010000111011011010101100001101001110101121222121112211121121222212212221221122112221221111221112121121122122111111111111111111111111", "positions_angstrom": [[4.517, 4.554, 6.045], [3.075, 4.313, 6.739], [4.161, 9.939, 6.062], [6.884, 8.112, 14.332], [8.043, 7.101, 6.128], [4.444, 0.49, 10.022], [4.951, 3.144, 5.389], [3.866, 0.668, 8.543], [1.1, 3.578, 8.405], [8.564, 9.489, 8.494], [5.426, 1.963, 6.406], [4.981, 3.079, 12.792], [9.607, 4.015, 12.934], [9.339, 2.092, 8.134], [1.422, 2.11, 6.298], [8.844, 5.83, 5.532], [1.598, 0.598, 6.879], [6.574, 4.855, 14.03], [5.476, 1.65, 13.422], [8.199, 0.546, 10.613], [9.036, 8.365, 6.19], [0.9, 5.531, 11.68], [6.899, 2.22, 6.971], [8.634, 7.398, 12.137], [2.257, 0.732, 8.357], [4.705, 6.819, 10.864], [9.015, 9.806, 10.036], [7.51, 6.721, 7.626], [4.508, 1.939, 7.76], [8.569, 0.456, 6.237], [2.694, 10.0, 11.59], [1.086, 9.76, 11.455], [5.689, 4.797, 7.152], [8.777, 5.966, 11.344], [2.621, 10.382, 5.843], [6.006, 6.187, 7.924], [9.541, 4.578, 6.247], [8.461, 1.982, 6.752], [3.075, 6.708, 10.955], [5.504, 6.35, 9.492], [0.156, 10.165, 10.181], [9.264, 9.726, 7.026], [1.826, 6.843, 12.019], [4.309, 10.007, 11.299], [1.624, 3.633, 6.852], [0.869, 9.71, 14.936], [0.642, 0.661, 14.282], [5.227, 0.574, 5.591], [4.89, 8.482, 11.127], [0.638, 4.596, 5.988], [0.964, 8.167, 11.589], [5.017, 7.252, 7.204], [0.462, 0.28, 12.622], [5.175, 4.688, 13.216], [9.304, 4.631, 7.881], [4.519, 5.859, 5.054], [5.155, 7.275, 5.577], [0.322, 10.137, 7.071], [7.641, 7.059, 15.41], [4.02, 5.117, 14.262], [6.736, 7.377, 5.193], [8.807, 8.51, 10.977], [4.384, 8.617, 5.156], [4.37, 9.854, 7.702], [7.576, 9.538, 14.715], [9.812, 3.683, 10.378], [9.934, 4.867, 11.602], [8.979, 3.137, 5.73], [5.402, 2.368, 18.278], [10.008, 3.449, 8.766], [5.051, 1.334, 14.962], [9.61, 7.332, 13.429], [3.74, 2.824, 22.426], [2.031, 6.502, 19.818], [8.984, 1.413, 21.94], [3.742, 1.452, 23.9], [1.993, 3.942, 22.123], [7.301, 3.585, 16.445], [0.242, 2.828, 22.421], [3.616, 0.006, 19.565], [5.498, 1.021, 19.724], [3.739, 5.298, 20.078], [5.489, 1.414, 21.94], [3.738, 6.712, 23.871], [7.241, 2.466, 20.232], [0.238, 2.507, 20.225], [7.15, 7.799, 20.308], [1.996, 9.199, 22.112], [5.522, 6.391, 19.846], [5.7, 10.142, 18.109], [7.241, 4.273, 23.944], [0.309, 5.24, 19.964], [3.737, 4.27, 23.946], [0.244, 8.082, 22.392], [5.489, 5.42, 23.509], [8.989, 3.939, 22.129], [8.83, 7.505, 18.425], [3.747, 9.508, 23.93], [8.994, 0.158, 23.517], [0.044, 8.625, 18.314], [5.489, 3.94, 22.134], [0.243, 4.272, 23.938], [7.244, 8.079, 22.396], [3.759, 3.851, 18.633], [0.24, 6.712, 23.864], [5.486, 6.667, 21.918], [8.844, 9.754, 17.389], [8.995, 6.19, 19.897], [5.498, 9.197, 22.114], [1.993, 6.672, 21.913], [7.448, 10.456, 19.877], [5.524, 4.942, 18.293], [7.238, 1.454, 23.901], [0.245, 9.51, 23.93], [0.243, 1.453, 23.891], [9.089, 1.175, 19.8], [3.745, 8.08, 22.393], [7.238, 6.712, 23.872], [7.24, 3.7, 18.534], [3.248, 10.144, 16.746], [8.956, 4.802, 18.321], [1.921, 1.569, 14.555], [8.985, 6.668, 21.914], [7.248, 9.509, 23.935], [7.218, 5.195, 20.096], [2.022, 5.104, 18.237], [0.313, 0.016, 19.344], [1.992, 5.42, 23.502], [2.058, 2.396, 18.211], [7.238, 2.826, 22.427], [8.894, 2.221, 18.156], [7.284, 8.904, 18.569], [8.99, 5.42, 23.504], [0.151, 7.761, 20.232], [2.007, 8.134, 18.577], [5.496, 0.158, 23.518], [1.997, 1.416, 21.938], [0.283, 3.873, 18.346], [8.993, 9.197, 22.112], [1.996, 0.158, 23.516], [2.193, 7.047, 13.581], [2.002, 1.188, 19.832], [3.906, 8.846, 18.137], [3.9, 7.808, 20.183], [3.237, 8.948, 14.729], [9.668, 1.276, 14.608], [5.222, 5.717, 11.937], [2.014, 5.634, 15.739], [4.975, 0.31, 12.557], [3.517, 7.385, 16.512], [8.693, 4.844, 15.066], [7.166, 7.685, 12.783], [3.719, 2.494, 20.285], [0.239, 4.213, 16.358], [7.557, 1.171, 15.924], [9.565, 8.526, 15.261], [8.938, 1.799, 12.266], [5.687, 7.592, 18.138], [3.295, 1.812, 16.172], [7.095, 1.724, 13.554], [0.313, 7.491, 16.637], [5.43, 5.873, 16.047], [3.676, 3.947, 16.601], [5.328, 8.011, 14.629]]}, "structure_after_r2SCAN": {"cell_angstrom": [10.5, 10.5, 29.0], "elements": "Si O Si Si Si O O Si O O Si O O O O O Si O Si O O O O Si O Si Si O O O O Si O O O Si Si Si O O O Si Si Si Si O Si O O O O O O Si O O Si O O O O O O O O O Si O O Si O O Hf Hf O O O O Hf O Hf O O O O O O O Hf O O O O Hf Hf O O O Hf Hf O O Hf Hf O O O Hf O O O O O O O Hf Hf O Hf O O O O O O O O Hf O Hf O Hf Hf O O Hf O Hf O Hf O Hf Hf O Nd O O Nd O O Nd O O O Nd Dy Nd O Dy O O Nd O O", "tags": "00010100000110000111010101100011010000111011011010101100001101001110101121222121112211121121222212212221221122112221221111221112121121122122111111111111111111111111", "positions_angstrom": [[4.517, 4.554, 6.045], [3.075, 4.313, 6.739], [4.161, 9.939, 6.062], [6.747, 7.87, 14.325], [8.043, 7.101, 6.128], [4.528, 0.442, 9.976], [4.951, 3.144, 5.389], [3.866, 0.668, 8.543], [1.1, 3.578, 8.405], [8.564, 9.489, 8.494], [5.426, 1.963, 6.406], [5.172, 2.848, 12.496], [9.706, 3.976, 12.896], [9.339, 2.092, 8.134], [1.422, 2.11, 6.298], [8.844, 5.83, 5.532], [1.598, 0.598, 6.879], [6.72, 4.638, 13.814], [5.644, 1.449, 13.2], [8.434, 0.409, 10.674], [9.036, 8.365, 6.19], [0.704, 5.505, 11.214], [6.899, 2.22, 6.971], [8.468, 7.204, 12.065], [2.257, 0.732, 8.357], [4.69, 6.678, 10.812], [9.091, 9.617, 10.033], [7.51, 6.721, 7.626], [4.508, 1.939, 7.76], [8.569, 0.456, 6.237], [2.774, 9.883, 11.401], [1.197, 9.587, 11.388], [5.689, 4.797, 7.152], [8.539, 5.76, 11.281], [2.621, 10.382, 5.843], [6.006, 6.187, 7.924], [9.541, 4.578, 6.247], [8.461, 1.982, 6.752], [3.058, 6.539, 10.907], [5.501, 6.252, 9.46], [0.263, 9.745, 10.077], [9.264, 9.726, 7.026], [1.757, 6.536, 11.9], [4.384, 9.873, 11.183], [1.624, 3.633, 6.852], [1.032, 9.424, 14.598], [0.75, 0.424, 14.116], [5.227, 0.574, 5.591], [4.89, 8.327, 11.017], [0.638, 4.596, 5.988], [1.126, 8.06, 11.916], [5.017, 7.252, 7.204], [0.596, 0.25, 12.427], [5.332, 4.426, 13.007], [9.304, 4.631, 7.881], [4.519, 5.859, 5.054], [5.155, 7.275, 5.577], [0.322, 10.137, 7.071], [7.558, 6.831, 15.365], [4.163, 4.688, 14.087], [6.736, 7.377, 5.193], [8.772, 8.293, 10.912], [4.384, 8.617, 5.156], [4.37, 9.854, 7.702], [7.429, 9.292, 14.724], [9.709, 3.539, 10.364], [9.8, 4.78, 11.5], [8.979, 3.137, 5.73], [5.462, 1.678, 17.905], [10.008, 3.449, 8.766], [5.24, 1.187, 14.754], [9.478, 7.08, 13.326], [3.768, 2.109, 22.094], [2.063, 5.836, 19.493], [9.011, 0.698, 21.609], [3.77, 0.737, 23.569], [2.021, 3.227, 21.792], [7.339, 3.362, 16.187], [0.269, 2.113, 22.09], [3.616, -0.664, 19.254], [5.536, 0.35, 19.402], [3.749, 4.628, 19.789], [5.517, 0.699, 21.608], [3.766, 5.997, 23.54], [7.254, 1.786, 19.916], [0.216, 1.835, 19.852], [7.202, 7.122, 19.958], [2.023, 8.484, 21.78], [5.544, 5.729, 19.535], [5.695, 9.447, 17.867], [7.269, 3.558, 23.613], [0.383, 4.586, 19.661], [3.765, 3.555, 23.615], [0.272, 7.367, 22.061], [5.517, 4.705, 23.178], [9.017, 3.224, 21.798], [8.886, 6.811, 18.055], [3.774, 8.793, 23.599], [9.022, -0.557, 23.186], [0.066, 8.007, 18.032], [5.516, 3.225, 21.803], [0.271, 3.558, 23.607], [7.271, 7.364, 22.065], [3.786, 3.192, 18.345], [0.268, 5.997, 23.532], [5.514, 5.952, 21.586], [8.93, 9.219, 17.267], [9.039, 5.54, 19.578], [5.526, 8.482, 21.783], [2.021, 5.957, 21.582], [7.458, 9.767, 19.584], [5.517, 4.288, 18.028], [7.266, 0.739, 23.57], [0.273, 8.795, 23.599], [0.271, 0.738, 23.56], [9.075, 0.483, 19.395], [3.773, 7.365, 22.062], [7.266, 5.998, 23.541], [7.249, 3.108, 18.263], [3.276, 9.434, 16.461], [9.02, 4.085, 18.139], [1.893, 1.455, 14.51], [9.013, 5.954, 21.583], [7.275, 8.794, 23.604], [7.237, 4.543, 19.801], [2.07, 4.434, 17.907], [0.366, -0.639, 19.056], [2.02, 4.705, 23.171], [2.098, 1.737, 17.89], [7.266, 2.111, 22.096], [8.734, 1.533, 17.763], [7.32, 8.242, 18.223], [9.018, 4.705, 23.173], [0.16, 7.071, 19.93], [2.016, 7.499, 18.315], [5.524, -0.557, 23.187], [2.025, 0.701, 21.607], [0.361, 3.246, 18.053], [9.021, 8.482, 21.781], [2.024, -0.557, 23.185], [2.005, 6.184, 13.456], [2.021, 0.511, 19.508], [3.933, 8.164, 17.864], [3.939, 7.136, 19.87], [2.93, 7.998, 14.681], [9.699, 0.786, 14.479], [5.229, 5.548, 11.831], [2.178, 4.689, 15.41], [5.115, 0.107, 12.42], [3.453, 6.536, 16.346], [8.794, 4.787, 14.967], [7.04, 7.554, 12.74], [3.773, 1.815, 19.952], [0.171, 3.727, 16.095], [7.537, 0.956, 15.662], [9.563, 8.472, 15.018], [9.152, 1.717, 12.231], [5.712, 6.916, 17.817], [3.455, 1.103, 15.955], [7.26, 1.513, 13.346], [0.344, 7.235, 16.196], [5.522, 5.336, 15.863], [3.754, 3.266, 16.315], [5.192, 7.677, 14.578]]}, "notes_on_the_results": {"known_limit": "Where our DFT code holds a lanthanide's 4f shell in the core, it uses pslibrary's PAW files with an added f projector. That projector was set by agreement with VASP, so a repeat in VASP isn't wholly independent. "}, "run_times": ["melt and quench of 2 cells with the learned potential PET-MAD, 64 runs (164 atoms): 2,217 to 6,336 s each on 4 vCPUs (AMD EPYC, Intel Xeon).", "r²SCAN relaxation in our DFT code, 128 runs (164 atoms): 153 to 1,060 s each on 16 vCPUs (AMD EPYC, Intel Xeon).", "HSE06 single point in our DFT code, 4 runs (164 atoms): 430 to 1,171 s each on 16 vCPUs (AMD EPYC, Intel Xeon)."]}